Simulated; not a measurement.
{"formula": "Sn3P2Se6", "space_group": "P-3", "property": "orbital make-up of the electronic states", "method": {"name": "r²SCAN+rVV10, with Löwdin's projections of the states", "program": "our DFT code", "known_error": "In our tests on 61 crystals, our DFT code and VASP agreed within 0.05 eV on a centre and 1 point on a share nine times in ten, but another choice of orbitals often changes a share by 10 to 60% of itself, and typically moves a centre by 0.1 eV, or by 0.3 for an early metal's d and 0.7 for a metal's p."}, "notes": ["Our DFT code projects the states on free atoms' orbitals, made orthogonal by Löwdin's method, and our own script averages over energy, so counts and shares are approximate.", "A shell's centre is the mean energy of the middle 80% of its filled states, over all its element's atoms, and its marks are the means around their 10% and 90% points. Its count includes its share of the bonds, so a formally empty shell has one too.", "Energies are from the Fermi level, and states are counted down to −17 eV. A shell may have gaps between its marks, so its centre is a mean and needn't be a level. Weight in a distant band can pull a mark far out, and the centre too.", "Densities of states are of both spins, and are converged to about 5%, except beside narrow peaks and in dips. Those at the Fermi level are averaged over about 0.1 eV, so beside a steep edge they take in its tail.", "The rest of the states lies in shells that aren't named, such as most elements' outer s, or in no orbital, as between the atoms.", "These states are calculated without spin–orbit coupling, which would split Se 4p and Sn 5p."], "caution": "The crystal's structure or ground state is in some doubt; see the notes after the results.", "structure": {"cell": {"a": 7.235, "c": 6.535}, "sites": [["Sn", "1a", 0, 0, 0], ["Sn", "2d", "1/3", "2/3", 0.3459], ["P", "2d", "1/3", "2/3", 0.8909], ["Se", "6g", 0.0909, 0.3627, 0.7272]], "relaxed_in": "r²SCAN+rVV10", "starting_structure": "a calculated one from the Alexandria database"}, "values": {"filled_shells": {"Sn 5s": {"electrons_per_atom": 1.9, "centre_eV": -6.74, "lower_mark_eV": -9.6, "upper_mark_eV": -1.6}, "Sn 5p": {"electrons_per_atom": 1.7, "centre_eV": null, "lower_mark_eV": null, "upper_mark_eV": -2.4}, "P 3p": {"electrons_per_atom": 3.0, "centre_eV": null, "lower_mark_eV": null, "upper_mark_eV": -3.0}, "Se 4p": {"electrons_per_atom": 4.4, "centre_eV": -4.03, "lower_mark_eV": -7.6, "upper_mark_eV": -1.8}}, "states_at_the_fermi_level_per_eV_per_atom": 0.011, "mean_states_per_eV_per_atom_in_ranges_from_the_fermi_level": {"−1.5 to 0 eV": 0.17, "−0.3 to 0 eV": 0.007, "0 to 0.3 eV": 0.15, "0 to 1.5 eV": 0.56}, "shares_at_the_fermi_level_percent": {"Sn 5p": 46, "Se 4p": 20, "P 3p": 13, "Sn 5s": 2, "the rest": 18}, "states_at_the_fermi_level_per_eV_per_atom_of_its_element": {"Sn 5s": 0.001, "Sn 5p": 0.019, "P 3p": 0.008, "Se 4p": 0.004}}, "ground_state": {"method": "r²SCAN+rVV10", "program": "our DFT code", "energy_above_hull_meV_per_atom": 151, "magnetic_order": "none"}, "notes_on_the_results": {"notes": ["Part of Sn 5p lies far down, among the s bands, which pull its lower mark down to −13.1 eV, and can pull its centre too, which comes out at −5.08 eV, so neither is given as a value.", "Part of P 3p lies far down, among the s bands, which pull its lower mark down to −13.4 eV, and can pull its centre too, which comes out at −6.27 eV, so neither is given as a value.", "Within 1.5 eV of the Fermi level the density of states, per eV and atom and averaged over about 0.1 eV, is highest (0.86) at +1.15 eV. Within 1.5 eV of the Fermi level it is lowest (0.006) at −0.10 eV.", "The remaining notes are on the crystal's structure and ground state.", "The ground state's bands, in r²SCAN+rVV10, touch or overlap only slightly, and that functional can close a real gap."]}, "run_times": {"this_property": ["Our DFT code, r²SCAN+rVV10 single point with density of states (11 atoms, 6×6×6 k-mesh, 1,210-point k-mesh for the density of states): 31 s on 16 vCPUs (AMD EPYC)."]}}